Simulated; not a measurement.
{"formula": "CsHgCl2", "space_group": "I4/mmm", "property": "electric field gradients and quadrupole couplings", "method": {"name": "r²SCAN+rVV10", "program": "dft", "known_error": "These runs use's own PAW data, which differ from the ground state's."}, "notes": ["The gradients are for atoms at rest. Vzz is the tensor's principal value of largest size. A coupling is the size of eQVzz/h, for the isotope's tabulated quadrupole moment Q (Stone, IAEA, INDC(NDS)-0833, 2021).", "Spin–orbit coupling is left out, which can move the gradients at and beside Hg. In our tests it moved some heavy elements' by next to nothing, and Bi's in Bi₂Se₃ by over half.", "We haven't compared a gradient at Hg with measurement, so the known error doesn't cover it.", "The remaining notes are on the crystal's structure and ground state.", "The ground state's two gaps alone don't show whether spin–orbit coupling has inverted the bands."], "caution": "Some of these results are doubtful; see the notes after them.", "values": {"sites": {"Cs": {"Vzz_1e21_V_per_m2": -4.16, "asymmetry": 0.65, "isotope": "133Cs", "quadrupole_coupling_size_MHz": 0.345, "highest_NQR_line_MHz": 0.071}, "Hg": {"Vzz_1e21_V_per_m2": -8.51, "asymmetry": 0.0, "Vzz_axis": "along c (towards a neighbouring Hg)", "isotope": "201Hg", "quadrupole_coupling_size_MHz": 79.6, "highest_NQR_line_MHz": 39.8}, "Cl": {"Vzz_1e21_V_per_m2": 12.5, "asymmetry": 0.14, "isotope": "35Cl", "quadrupole_coupling_size_MHz": 24.6, "highest_NQR_line_MHz": 12.4}}}, "structure": {"cell": {"a": 7.481, "c": 9.202}, "sites": [["Cs", "4c", 0, 0.5, 0], ["Hg", "4e", 0, 0, 0.1444], ["Cl", "8f", 0.25, 0.25, 0.25]], "relaxed_in": "r²SCAN+rVV10", "starting_structure": "a calculated one from the Alexandria database"}, "ground_state": {"method": "r²SCAN+rVV10", "program": "dft", "energy_above_hull_meV_per_atom": 49, "magnetic_order": "none"}, "notes_on_the_results": {"notes": ["At Cs and Cl, a coarser mesh of k-points may change the gradient by up to a quarter, or by 0.04 × 10²¹ V/m² where it is small.", "The remaining notes are on the crystal's structure and ground state.", "The crystal's relaxation began in space group I4mm with 8 atoms in the primitive cell, and ended within 0.03 Å of the higher symmetry of space group I4/mmm.", "The ground state's bands, in r²SCAN+rVV10, touch or overlap only slightly, and that functional can close a real gap."]}, "run_times": {"this_property": ["r²SCAN+rVV10 single point with electric field gradients (8 atoms, 1,536 k-points): 1.7 min on 4 vCPUs (Intel Xeon).", "r²SCAN+rVV10 single point with electric field gradients on a coarser k-mesh as a check (8 atoms, 9×9×9 k-mesh): 19 s on 4 vCPUs (Intel Xeon).", "Together these used 8.1 vCPU-minutes."]}}